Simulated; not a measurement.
{"formula": "In2Sn2Te5", "space_group": "C2/m", "property": "point defect", "of": {"defect": "Sn vacancy"}, "method": {"name": "r²SCAN+rVV10 supercell at one k-point, searched from several starting structures in PBEsol, corrected for its size, and set against HSE06's band edges", "program": "VASP 6.6.1, with our DFT code for the band edges and the permittivity, and pydefect 0.10.1 for the correction"}, "notes": ["Charges from +2 to −4 were calculated, in a supercell of 54 atoms whose images lie 11.7 Å apart. There, at one mean-value k-point, away from Γ, VASP relaxed 22 defect structures with PBEsol, and then, with r²SCAN+rVV10, the best at each charge that the defect held. A relaxation stops, often at its first step in the second functional, once it is predicted to gain under 4 meV more in the first or 8 meV in the second, and that gain is counted. One that runs out of steps may have up to 50 meV left. The size correction (after Kumagai and Oba) uses a static permittivity taken as 22 to 54 by axis. In our DFT code's perturbation theory with r²SCAN a polar vibration is too near zero in frequency to fix the permittivity, and that vibration is taken as real and very soft. That functional gives this crystal a direct gap of only 0.17 eV, so the permittivity is a rough one, from a coarse k-mesh that avoids the points of high symmetry."], "caution": "Some of these results are doubtful; see the notes after them.", "structure": {"cell": {"a": 15.241, "b": 4.433, "c": 11.533, "beta": 123.96}, "sites": [["In", "4i", 0.217, 0, 0.6023], ["Sn", "4i", 0.4007, 0, 0.0739], ["Te", "2a", 0, 0, 0], ["Te", "4i", 0.1829, 0, 0.812], ["Te", "4i", 0.3965, 0, 0.5833]], "relaxed_in": "r²SCAN+rVV10", "starting_structure": "a calculated one from the Alexandria database"}, "values": {"stable_charges": null, "transition_levels": null, "formation_energy_with_fermi_level_at_valence_band_top_eV": null, "formation_energy_with_fermi_level_in_mid_gap_eV": null}, "ground_state": {"method": "r²SCAN+rVV10", "program": "our DFT code", "energy_above_hull_meV_per_atom": 98, "magnetic_order": "none"}, "notes_on_the_results": {"notes": ["The band edges are HSE06's, by our DFT code, 0.3 eV apart. Aligned by the mean electrostatic potential, HSE06's valence-band top lies 0.08 eV below r²SCAN+rVV10's, and its conduction-band bottom 0.12 eV above r²SCAN+rVV10's, whose gap is 0.14 eV with the supercell's settings. These values leave out spin–orbit coupling, which narrows the ground state's gap by 0.03 eV. Unless it is said below, a deep level stays put while those edges move, so its depth changes by that edge's shift.", "The defect's levels aren't settled, since at a charge of −2 and −4 the whole cell rearranged. Started from the same rearrangement, the perfect supercell falls by 1.35 eV in PBEsol, so at the search's rough settings the crystal itself isn't stable.", "These further numbers aren't settled. States at a charge of −2 and −4 aren't counted, since the whole cell rearranged. If they are counted, then by r²SCAN+rVV10's own states, at −2 and −4, (−2/−4) lies 0.06 eV below the conduction-band bottom. A rearranged cell's energy may include the 1.35 eV that the perfect supercell gains too. The formation energy in mid-gap is then −1.51 eV, under the conditions of growth that favour the defect most.", "The remaining notes are on the crystal's structure and ground state.", "In r²SCAN+rVV10, a gap as narrow as this crystal's is often half the real one, or less."], "on_the_method": {"known_error": "This sort of defect wasn't checked systematically, but donors' levels deeper than 0.1 eV were 0.4 eV from measured ones on average, and anion vacancies' 0.6 eV; formation energies were 0.5 eV off for Schottky and Frenkel pairs, nearly all in halides, and a like calculation of neutral oxygen vacancies was 0.8 eV off."}}, "run_times": {"this_property": ["Our DFT code, r²SCAN single point, 2 runs (9 atoms): 9 s (30 k-points) and 18 s (120 k-points) on 4 vCPUs (AMD EPYC).", "Our DFT code, r²SCAN single point with band energies, 2 runs (9 atoms, 81 k-points): 8 s (bands at 58 k-points) and 15 s (bands at 132 k-points) on 16 vCPUs (AMD EPYC).", "Our DFT code, r²SCAN single point with band energies, 2 runs (9 atoms, 81 k-points): 15 s (bands at 22 k-points) and 26 s (bands at 4 k-points) on 4 vCPUs.", "Our DFT code, HSE06 single point with band energies, 3 runs (9 atoms, 60 k-points): from 4.7 min to 6.1 min (both of those: bands at 5 k-points) on 16 vCPUs (Intel Xeon), summing to 16 min.", "Our DFT code, r²SCAN DFPT permittivity and Born charges with their ground state (9 atoms, 30 k-points): 6.3 min on 16 vCPUs (Intel Xeon).", "Our DFT code, r²SCAN DFPT Γ-point phonons with their ground state (9 atoms, 30 k-points): 11 min on 16 vCPUs (Intel Xeon).", "pydefect, finite-size charge corrections, 21 runs: 2 to 3 s each on 4 vCPUs, summing to 45 s.", "Its runs, timed or not, include those on the perfect crystal, and any on an element, but not those behind its hull of competing phases."]}}